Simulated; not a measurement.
{"formula": "EuIrGe3", "space_group": "I4mm", "property": "relaxed structure and ground state", "method": {"name": "RPBE", "program": "dft", "in_general": "The crystal is relaxed with density functional theory in a plane-wave PAW code, using RPBE, a GGA functional, with spin. DFT starts from a learned potential's guess (PET-MAD or PET-OMat) where that lies near the starting structure, and from the starting structure too where the guess goes far. A few collinear magnetic orders are tried wherever a moment survives, and the relaxation keeps the starting symmetry unless such an order lowers it. All this is at 0 K, for perfectly ordered crystals, without zero-point energy, spin–orbit coupling, a Hubbard U or long-range dispersion forces."}, "notes": ["Eu's 4f electrons are in the valence. Functionals often place such levels poorly, and we haven't tested RPBE on them."], "values": {"volume_Å3_per_atom": 20.65, "density_g_per_cm3": 9.04, "formation_energy_eV_per_atom": -0.57, "band_gap_eV": 0.0, "magnetic_order": "antiferromagnetic", "net_spin_moment_μB_per_formula_unit": 0.0, "largest_atomic_spin_moment_μB": 6.72}, "structure": {"cell": {"a": 4.495, "c": 10.217}, "sites": [["Eu", "2a", 0, 0, 0], ["Ir", "2a", 0, 0, 0.3466], ["Ge", "2a", 0, 0, 0.5832], ["Ge", "4b", 0, 0.5, 0.2422]], "relaxed_in": "RPBE", "starting_structure": "a calculated one from the Materials Project", "before_relaxation": {"space_group": "I4mm", "cell": {"a": 4.472, "c": 10.135}, "sites": [["Eu", "2a", 0, 0, 0], ["Ir", "2a", 0, 0, 0.3474], ["Ge", "2a", 0, 0, 0.584], ["Ge", "4b", 0, 0.5, 0.2447]]}}, "notes_on_the_results": {"notes": ["Relaxed EuIrGe₃: space group I4mm, 5 atoms in the primitive cell, 20.65 Å³ per atom, 9.04 g/cm³", "Neighbours: Eu has 12 Ge (4 at 3.29, 4 at 3.34 and 4 at 3.46 Å) and 5 Ir at 3.54 Å. Ir has 5 Ge (1 at 2.42 and 4 at 2.49 Å) and 5 Eu at 3.54 Å. Ge1 has 1 Ir at 2.42 Å, 4 Ge at 2.77 Å and 4 Eu at 3.29 Å. Ge2 has 2 Ir at 2.49 Å (129° apart), 2 Ge at 2.77 Å and 4 Eu (2 at 3.34 and 2 at 3.46 Å) [4 more Ge at 3.18 Å].", "Formation energy: −0.570 eV per atom, from hcp Eu (space group P6_3/mmc, ferromagnetic in RPBE; RPBE puts this form 24 meV per atom lower than bcc Eu), fcc Ir (space group Fm-3m) and Ge (space group Fd-3m).", "Magnetism: undecided, since the lowest states are too close to rank with confidence. One has a net moment of 6.8 μB per formula unit, and the results here are for another, which is antiferromagnetic, with no net moment. Spins are opposed in all of the Eu–Eu pairs at 4.50 Å and in half at 6.02 Å. The spins form alternating (110) layers, 3.2 Å apart. The moments within atomic spheres, whose radii are about 0.4 of each atom's shortest bond and so grow with it, are Eu ±6.72 μB.", "This is the lowest state found from four collinear starts. On the structure relaxed from parallel spins, rougher runs with fewer k-points give the states these energies in meV per Eu, by the share of Eu–Eu pairs that are opposed: this order (all at 4.50 Å and half at 6.02 Å), −6.3; half at 4.50 Å and half at 6.02 Å, −5.8; none at 4.50 Å and all at 6.02 Å, −4.7; parallel, 0. With the full k-points, and relaxed only where that promised a gain, this state lies 2.5 meV per Eu below parallel spins. Relaxing this order promised next to no gain, so its structure is the one to which the parallel start relaxed.", "Band gap (RPBE): none, so it is a metal. The density of states at the Fermi level, averaged over about 0.1 eV, is 0.51 per eV per atom."]}, "run_times": {"this_calculation": ["RPBE single point, 9 runs (spin-polarised): from 7 s (5 atoms, 5×5×5 k-mesh) to 51 s (10 atoms, 432 k-points) on 4 vCPUs (Intel Xeon), summing to 2.8 min.", "RPBE single point (10 atoms, 256 k-points, spin-polarised, light settings): 11 s on 16 vCPUs (AMD EPYC).", "RPBE relaxation (5 atoms, 400 k-points, spin-polarised, 6 steps): 24 s on 4 vCPUs (Intel Xeon).", "RPBE single point with band energies (10 atoms, 432 k-points, bands at 179 k-points, spin-polarised): 26 s on 16 vCPUs (AMD EPYC).", "Together these used 23 vCPU-minutes."]}}